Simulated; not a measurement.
{"formula": "BiCu2O2(AsO4)", "space_group": "Pnma", "property": "magnetic ground state among collinear orders", "method": {"name": "r²SCAN", "program": "dft", "known_error": "On insulators without a U in our tests, it told rightly whether a magnet has a net moment or is an antiferromagnet in 124 of 135, missed measured ordered moments by 0.4 μB on average, and gave an order to 9 of 22 that really have none. Its competing phases and elements may have used one too. Put on one zero, their energies agreed within 0.13 meV per atom in nine of ten, but about one magnetic run in fifty ended in another state."}, "notes": ["The moments are spins alone, and a site's is that within a sphere whose radius is about 0.4 of its atom's shortest bond.", "A label such as Cu1 counts that element's sites, in the structure's order.", "The values with spin–orbit coupling rest on a further run, with no atom moved and the spins started along c. All the others leave it out.", "r²SCAN binds monovalent Cu in oxides too weakly against divalent Cu and the metal, by about 0.1 eV for each Cu atom in our test against measurement. So it makes Cu₂O unstable against CuO and Cu, though the real one is stable."], "caution": "Some of these results are doubtful; see the notes after them.", "values": {"magnetic_order": "antiferromagnetic", "kind_of_order_is_decided_in_this_method": true, "net_moment_μB_per_formula_unit": 0.0, "site_moments_μB": {"Cu1": [0.64, -0.64], "Cu2": [0.63, -0.63], "O3": [0.16, -0.16, 0.0]}, "with_spin_orbit": {"sizes_of_spin_moments_μB": {"Cu": 0.63, "O": {"from": 0.0, "to": 0.15}}}, "without_it_on_the_same_k_points": {"sizes_of_spin_moments_μB": {"Cu": 0.64, "O": {"from": 0.0, "to": 0.16}}}, "list_of_orders": [{"order": "the ground state's order (spins opposed in all of the Cu1–Cu2 pairs at 2.91 Å, half at 3.29 Å, all at 4.72 Å, none at 6.06 Å and half at 6.10 Å)", "energy_meV_per_magnetic_atom": -37}, {"order": "spins opposed in all of the Cu1–Cu2 pairs at 2.91 Å, half at 3.29 Å, all at 4.72 Å, all at 6.06 Å and half at 6.10 Å", "energy_meV_per_magnetic_atom": -37}, {"order": "spins opposed in all of the Cu1–Cu2 pairs at 2.91 Å, all at 3.29 Å, all at 4.72 Å, all at 6.06 Å and all at 6.10 Å", "energy_meV_per_magnetic_atom": -31}, {"order": "spins opposed in all of the Cu1–Cu2 pairs at 2.91 Å, half at 3.29 Å, none at 4.72 Å, all at 6.06 Å and half at 6.10 Å", "energy_meV_per_magnetic_atom": -30}, {"order": "parallel spins", "energy_meV_per_magnetic_atom": 0}]}, "structure": {"cell": {"a": 12.181, "b": 5.248, "c": 7.774}, "sites": [["Bi", "4c", 0.0572, 0.25, 0.148], ["Cu", "4c", 0.1328, 0.25, 0.7252], ["Cu", "4c", 0.3034, 0.25, 0.4589], ["As", "4c", 0.3732, 0.25, 0.9828], ["O", "4c", 0.3775, 0.25, 0.7681], ["O", "4c", 0.4979, 0.25, 0.0714], ["O", "8d", 0.0894, 0.502, 0.8921], ["O", "8d", 0.2001, 0.0064, 0.5617]], "relaxed_in": "r²SCAN", "starting_structure": "a calculated one from the Materials Project"}, "ground_state": {"method": "r²SCAN", "program": "dft", "energy_above_hull_meV_per_atom": 18}, "notes_on_the_results": {"notes": ["By their coarse meshes of k-points, the list's energies can be several meV off.", "Spins are opposed in all of the Cu1–Cu2 pairs at 2.93 Å and in half at 3.28 Å. The spins form alternating (011) layers, 1.3 to 1.8 Å apart.", "This is the lowest state found from 53 collinear starts. The list's distances and energies, per Cu, are from rougher runs with fewer k-points, on the structure relaxed from parallel spins. With the two compared states relaxed and with the full k-points, this state lies 39 meV per Cu below parallel spins. The list leaves out further states, from −30 up.", "In its magnetic order, a distortion shifts atoms by up to 0.02 Å, which is averaged out in the structure that is given.", "Without a U, the gap in r²SCAN of a compound with moments on an open d shell can be several times too narrow."]}}